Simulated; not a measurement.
{"material": "amorphous InGaZnO₄", "defect": "Re in place of Ga", "method": "These results are calculated by density functional theory, in the hybrid HSE06 unless a key names another functional. The film is modelled by 6 periodic cells, with no surface, which were chosen from 8 for a low energy and a wide gap. First the learned potential PET-MAD-S 1.6 quenched them from the melt at about 60 K/ps, with springs to keep hot anions from pairing. r²SCAN then aged each by keeping whichever of over 100 local disturbances lowered it, and r²SCAN+rVV10 relaxed it to zero stress. Plain r²SCAN then relaxed its atoms once more. Each site is a random Ga atom of a cell. The film only relaxes about the defect, and isn't melted or annealed with it, so an impurity that was there during growth may be bonded otherwise. Our plane-wave PAW DFT code relaxed each charge at fixed volume and spin, first in r²SCAN (500 eV) from distorted starts and from the neighbouring charges' structures, and then in HSE06 (450 eV) from the best of those, at the k-point (¼, ¼, ¼), with Γ too for the band edges. Spin–orbit coupling and zero-point motion are left out. Charged cells have Kumagai and Oba's correction, and vertical levels that of Gake et al., both in our own code, with the film's dielectric constants from perturbation theory in r²SCAN, at Γ in one to three of its cells.", "known_error": "In our tests, mostly on vacancies, H and main-group guests in oxides and nitrides, a site's thermodynamic level in HSE06 moved by 0.05 eV in VASP at the same structures (root mean square), by 0.2 in a cell four times as large, and by 0.2 with 60% more starts, which moved a mean of six sites by 0.1. Most hardly moved, and a few by 1 eV or more. Those starts moved HSE06's vertical levels by 0.4 eV, and formation energies in both HSE06 and r²SCAN by 0.2, apart from two sites in Si₃N₄. Where we compared them, HSE06's gaps of such cells lay from about 1.5 eV under measured ones (SiO₂ and AlN) to about 1 over (Nb₂O₅), so whether a level near an edge is in a real film's gap isn't settled.", "check_against_measurements": "In HSE06, eleven vertical levels in amorphous oxides were 0.9 eV from measured absorption, photoemission and detrapping energies (root mean square), which misses our bar of 0.6, though an absorption also has the attraction that these leave out. The error in a change was 1.2 eV, against 2.1 for predicting none. HSE06's thermodynamic levels in two silicate glasses failed against redox potentials in melts: under 80% of pairs were in order, and changes were worse than predicting none. A melt compensates each charge and these cells don't, and the errors follow the defect's charge, by about 1 eV for each unit.", "definitions": "A level is the Fermi level at which two relaxed charges are equal in energy, whatever barrier lies between them. A vertical level keeps the atoms of its first charge, and has no attraction between electron and hole. Each method's edges are its own highest filled and lowest empty levels of the same cell with nothing added. They can be tail states, and they and the film's own traps can lie on the miscoordinated atoms that a fast quench leaves. U is the level at which a charge gains an electron less that at which it loses one. It is given only at sites where every carrier is on or beside the defect, and the spin on the Re changes in both steps with no bond between anions made or broken, so its mean needn't be the difference of the mean levels. A carrier counts as spread if under about half of it lies in a sphere of 15 atoms' volume. So small a cell can't hold a shallow, hydrogen-like state. A state with no unpaired electron is spin-restricted. Each method has its own state of each charge, which is the lowest that it found, except that one with a spread carrier has to be 0.7 eV lower to count, and one with a carrier trapped elsewhere 0.5 eV. Charges that weren't tried can be lower, as the film itself can trap further carriers. A bond is any contact within 0.45 Å of the covalent radii's sum that no third atom bridges at over 80°. Formation energies have the Fermi level at the method's own valence edge, and exchange atoms with hcp Re and α-Ga. They leave out what the glass itself gained, where undoing the defect shows a gain. If the Re held all the change, its formal valence would be the charge plus 3. An atom's spin or share is that in its Voronoi cell.", "charges_tried": ["+3", "+2", "+1", "0", "−1"], "charges_left_out_as_too_large_for_the_cell": ["+4"], "site": "3 of 6", "place_angstrom": [2.57, 9.74, 6.59], "bonds_of_the_Ga_that_was_there_in_r2scan": "O at 1.84, O at 1.84, O at 1.85, O at 1.91 Å", "the_host_cells_atoms_by_number_of_bonds_in_r2scan": {"Ga": {"4": 9, "5": 6}, "In": {"5": 5, "6": 10}, "O": {"3": 24, "4": 36}, "Zn": {"4": 10, "5": 5}}, "structure_before_relaxing_made_from_the_r2scan_host": {"lattice_angstrom": [[11.193, -0.262, -0.136], [-0.263, 10.803, -0.078], [-0.131, -0.079, 10.673]], "positions_angstrom": {"Ga1": [0.13, 7.38, 0.63], "Ga2": [3.86, 1.04, 4.49], "Ga3": [5.54, 6.13, 0.78], "Ga4": [6.96, 1.76, 7.5], "Ga5": [9.32, 9.32, 11.38], "Ga6": [7.17, 3.53, 2.09], "Ga7": [4.3, 9.15, 3.38], "Ga8": [9.48, 0.46, 6.67], "Ga9": [1.56, 3.1, 3.45], "Ga10": [9.74, 8.74, 3.86], "Ga11": [3.21, 8.13, 0.65], "Ga12": [6.94, 7.1, 3.56], "Ga13": [5.36, 2.3, 10.32], "Ga14": [8.97, 8.47, 6.85], "In15": [2.09, 1.77, 6.79], "In16": [7.76, 2.2, 4.61], "In17": [4.68, 3.79, 7.03], "In18": [1.55, 6.71, 3.29], "In19": [4.29, 6.9, 5.77], "In20": [10.52, 3.91, 1.05], "In21": [4.56, 4.21, 3.6], "In22": [0.8, 10.43, 9.0], "In23": [10.08, 5.67, 8.34], "In24": [3.47, 1.12, 1.37], "In25": [7.38, 5.16, 6.05], "In26": [1.71, 4.87, 6.41], "In27": [4.36, 10.01, 8.98], "In28": [6.05, 9.75, 5.97], "In29": [10.47, 2.58, 8.89], "O30": [6.67, 5.79, 10.16], "O31": [5.87, 8.57, 9.52], "O32": [6.16, 5.68, 4.44], "O33": [0.9, 1.2, 2.87], "O34": [2.98, 0.22, 8.07], "O35": [9.38, 7.53, 10.98], "O36": [10.04, 7.03, 6.79], "O37": [8.85, 4.21, 4.88], "O38": [2.71, 8.86, 9.72], "O39": [5.22, -0.16, 4.45], "O40": [5.42, 5.82, 7.2], "O41": [2.51, 4.77, 2.8], "O42": [8.6, 4.72, 1.95], "O43": [3.66, 4.84, 5.39], "O44": [9.15, 9.92, 8.02], "O45": [8.77, 7.16, 3.83], "O46": [5.62, 4.69, 1.85], "O47": [3.22, 7.77, 4.12], "O48": [0.42, 6.83, 9.6], "O49": [-0.2, 3.56, 3.12], "O50": [3.35, 2.34, 3.22], "O51": [8.77, 1.85, 7.92], "O52": [-0.13, 6.12, 1.99], "O53": [9.45, 4.27, 9.84], "O54": [0.45, 5.91, 4.91], "O55": [8.03, 5.49, 7.95], "O56": [7.86, 10.2, 0.2], "O57": [9.86, 1.55, 5.19], "O58": [4.2, 8.91, 6.79], "O59": [9.37, 9.59, 5.44], "O60": [5.9, 2.95, 8.68], "O61": [3.92, 3.08, 0.32], "O62": [7.15, 2.77, 0.35], "O63": [11.04, 4.04, 7.35], "O64": [5.83, 8.32, 4.36], "O65": [7.58, 0.6, 5.98], "O66": [0.3, 1.29, 7.91], "O67": [6.65, 3.17, 6.26], "O68": [9.58, 9.92, 2.47], "O69": [3.78, 6.37, 0.36], "O70": [10.19, 1.86, 0.18], "O71": [6.25, 0.13, 8.1], "O72": [2.97, 10.47, 2.74], "O73": [1.63, 8.0, 1.54], "O74": [8.46, 1.89, 2.61], "O75": [1.28, 3.08, 5.32], "O76": [-0.26, 9.97, 10.75], "O77": [1.03, 9.05, 7.35], "O78": [1.89, 1.07, 10.51], "O79": [2.33, 6.77, 6.89], "O80": [4.07, 2.02, 6.03], "O81": [2.71, 3.54, 7.93], "O82": [0.37, 8.59, 4.12], "O83": [4.63, 8.82, 1.57], "O84": [7.16, 8.22, 7.02], "O85": [6.14, 2.79, 3.45], "O86": [6.78, 7.31, 1.72], "O87": [5.08, 0.62, 0.07], "O88": [1.14, 3.99, 0.0], "O89": [2.34, 0.1, 5.33], "Zn90": [9.83, 5.36, 3.58], "Zn91": [2.28, 2.82, 9.67], "Zn92": [7.39, 9.79, 8.87], "Zn93": [10.49, 3.36, 5.53], "Zn94": [0.44, 1.03, 1.0], "Zn95": [2.74, 4.76, 0.84], "Zn96": [8.29, 6.26, 0.84], "Zn97": [6.44, 6.92, 8.48], "Zn98": [6.34, 9.05, 0.74], "Zn99": [7.48, 4.16, 9.4], "Zn100": [1.2, 10.24, 3.52], "Zn101": [8.39, 1.27, 0.77], "Zn102": [10.22, 1.29, 3.25], "Zn103": [0.48, 7.66, 5.94], "Zn104": [1.86, 7.53, 8.55], "Re105": [2.57, 9.74, 6.59]}}, "gap_in_hse06_ev": 2.7, "gap_in_r2scan_ev": 1.5, "levels": [{"charges": "+3/+2", "above_valence_edge_in_hse06_ev": 1.51, "below_conduction_edge_in_hse06_ev": 1.19, "above_valence_edge_in_r2scan_ev": 0.88}, {"charges": "+2/+1", "above_valence_edge_in_hse06_ev": 2.26, "below_conduction_edge_in_hse06_ev": 0.44, "above_valence_edge_in_r2scan_ev": 1.54}, {"charges": "+1/0", "above_valence_edge_in_hse06_ev": null, "below_conduction_edge_in_hse06_ev": null, "above_valence_edge_in_r2scan_ev": 2.73, "notes_on_hse06": ["Here there is no value, as a carrier is spread over the cell at charge 0."]}, {"charges": "0/−1", "above_valence_edge_in_hse06_ev": null, "below_conduction_edge_in_hse06_ev": null, "notes_on_hse06": ["Here there is no value, as a carrier is spread over the cell at charge 0 and −1."]}], "vertical_levels": [{"from_charge": "+3", "to_charge": "+2", "above_valence_edge_in_hse06_ev": 2.62, "below_conduction_edge_in_hse06_ev": 0.08}, {"from_charge": "+2", "to_charge": "+3", "above_valence_edge_in_hse06_ev": 0.16, "below_conduction_edge_in_hse06_ev": 2.55}, {"from_charge": "+1", "to_charge": "+2", "above_valence_edge_in_hse06_ev": 1.19, "below_conduction_edge_in_hse06_ev": 1.52}], "u_by_charge_in_hse06_ev": {"+2": 0.75}, "states_in_hse06": [{"charge": "+3", "unpaired_electrons": 1, "carriers": "on or beside the defect", "lowest_of_the_charges_tried_at_fermi_levels": "below 1.51 eV", "formation_energy_in_r2scan_ev": -1.53, "correction_included_in_hse06_ev": 1.31, "bonds_of_the_added_Re": "O at 1.73, O at 1.90, O at 1.90, O at 2.00, O at 2.01, O at 2.02 Å", "atoms_with_most_spin": [{"atom": "Re105", "spin": 0.71}], "unpaired_electrons_tried_in_either_method": [1, 3], "starts": {"HSE06": 1, "r²SCAN": 14}, "largest_force_ev_per_angstrom": 0.028, "relaxed_positions_of_atoms_that_moved_over_0.15_angstrom": {"Ga1": [0.03, 7.27, 0.78], "Ga2": [5.0, 1.57, 4.36], "Ga4": [6.9, 1.72, 7.29], "Ga5": [9.41, 9.43, 11.33], "Ga7": [4.77, 9.76, 3.2], "Ga8": [9.83, 0.38, 6.69], "Ga9": [1.83, 3.22, 3.53], "Ga12": [6.81, 7.35, 3.51], "In15": [2.23, 1.69, 6.59], "In16": [7.93, 2.44, 4.67], "In18": [1.43, 6.62, 3.45], "In19": [4.22, 6.75, 6.17], "In20": [10.56, 3.77, 1.0], "In21": [4.58, 4.49, 3.64], "In22": [0.96, 10.36, 8.94], "In24": [3.63, 1.22, 1.41], "In25": [7.37, 5.39, 6.09], "In26": [1.75, 4.75, 6.6], "In27": [4.33, 9.95, 8.84], "In29": [10.34, 2.42, 8.81], "O32": [5.96, 6.13, 4.59], "O33": [1.92, 0.45, 2.26], "O34": [2.99, -0.07, 7.62], "O35": [9.38, 7.6, 11.37], "O37": [8.91, 4.42, 4.87], "O39": [4.34, -0.55, 4.92], "O40": [5.52, 5.69, 7.35], "O41": [2.54, 4.95, 2.86], "O45": [8.63, 7.29, 3.75], "O47": [2.78, 7.93, 4.89], "O48": [0.28, 6.85, 9.72], "O49": [0.27, 2.82, 2.66], "O50": [3.51, 2.56, 3.27], "O51": [8.74, 1.63, 7.67], "O52": [-0.15, 5.94, 2.11], "O53": [9.42, 4.1, 9.8], "O54": [0.56, 5.77, 5.13], "O58": [4.21, 8.78, 6.9], "O64": [6.26, 9.02, 3.97], "O65": [6.72, 0.89, 5.46], "O66": [0.3, 1.11, 7.72], "O67": [6.81, 3.36, 6.3], "O68": [9.91, 10.08, 2.48], "O70": [10.23, 1.73, 0.1], "O71": [6.32, 0.04, 7.93], "O72": [4.97, 11.48, 2.65], "O73": [1.54, 8.0, 1.7], "O74": [8.49, 2.07, 2.63], "O77": [1.29, 8.75, 7.11], "O78": [2.0, 1.07, 10.23], "O79": [2.65, 6.3, 7.51], "O80": [4.22, 2.03, 5.95], "O81": [2.77, 3.3, 7.86], "O82": [0.17, 8.41, 4.04], "O83": [4.4, 9.02, 1.59], "O84": [7.08, 8.03, 6.74], "O85": [6.17, 3.05, 3.68], "O86": [6.59, 7.4, 1.66], "O87": [5.02, 0.56, -0.17], "O89": [1.85, -0.14, 5.26], "Zn90": [9.53, 5.54, 3.4], "Zn92": [7.42, 9.94, 8.96], "Zn94": [0.67, 1.08, 0.88], "Zn98": [6.21, 9.14, 0.68], "Zn100": [0.95, 9.71, 2.82], "Zn103": [0.27, 7.54, 5.9], "Zn104": [1.84, 7.39, 8.73], "Re105": [2.59, 9.49, 5.95]}}, {"charge": "+2", "unpaired_electrons": 2, "carriers": "on or beside the defect", "lowest_of_the_charges_tried_at_fermi_levels": "above 1.51 eV and below 2.26 eV", "formation_energy_in_r2scan_ev": -0.66, "correction_included_in_hse06_ev": 0.72, "bonds_of_the_added_Re": "O at 1.85, O at 1.87, O at 1.93, O at 1.98, O at 2.09, O at 2.21 Å", "atoms_with_most_spin": [{"atom": "Re105", "spin": 1.47}], "unpaired_electrons_tried_in_either_method": [0, 2], "starts": {"HSE06": 1, "r²SCAN": 17}, "largest_force_ev_per_angstrom": 0.023, "relaxed_positions_of_atoms_that_moved_over_0.15_angstrom": {"Ga2": [4.21, 1.34, 4.41], "Ga6": [7.4, 3.61, 1.87], "Ga7": [4.32, 9.3, 3.51], "Ga8": [9.2, 0.39, 6.47], "Ga9": [1.28, 2.7, 3.58], "Ga12": [6.89, 7.29, 3.59], "In16": [7.53, 2.3, 4.56], "In19": [4.2, 6.75, 5.94], "In22": [1.03, 10.38, 9.08], "In24": [3.59, 1.35, 1.41], "In26": [1.6, 4.77, 6.38], "In28": [6.1, 9.62, 6.08], "In29": [10.36, 2.45, 8.81], "O32": [5.96, 6.03, 4.59], "O33": [0.78, 1.02, 2.85], "O34": [3.09, 0.06, 7.88], "O35": [9.46, 7.59, 11.1], "O36": [10.14, 7.11, 6.91], "O37": [8.68, 4.28, 4.81], "O39": [4.61, -0.36, 5.25], "O40": [5.38, 5.71, 7.33], "O41": [3.13, 5.62, 2.7], "O42": [8.78, 4.8, 1.84], "O44": [8.96, 9.93, 7.88], "O46": [5.86, 4.61, 2.04], "O47": [3.1, 8.21, 4.59], "O49": [-0.29, 3.43, 3.06], "O50": [3.06, 2.65, 3.12], "O51": [8.7, 1.81, 7.76], "O52": [0.03, 6.12, 2.0], "O57": [9.63, 1.55, 5.07], "O58": [4.27, 8.68, 7.0], "O61": [4.06, 3.2, 0.32], "O62": [7.24, 2.81, 0.18], "O64": [6.06, 8.85, 4.08], "O65": [7.35, 0.62, 5.85], "O66": [0.45, 1.25, 8.13], "O69": [3.92, 6.43, 0.19], "O72": [3.28, 10.86, 2.96], "O73": [1.67, 8.16, 1.59], "O74": [8.17, 2.03, 2.56], "O75": [1.06, 2.97, 5.39], "O77": [1.29, 9.0, 7.24], "O78": [2.05, 1.07, 10.56], "O79": [2.27, 6.6, 6.98], "O80": [3.89, 2.1, 6.01], "O83": [4.54, 8.91, 1.68], "O84": [7.14, 7.96, 6.85], "O85": [5.58, 2.37, 3.67], "O88": [1.32, 4.0, 0.22], "O89": [2.07, 0.08, 5.38], "Zn93": [10.25, 3.33, 5.55], "Zn95": [2.8, 4.92, 0.95], "Zn102": [10.0, 1.18, 3.17], "Zn104": [1.98, 7.39, 8.65], "Re105": [2.77, 9.62, 6.26]}}, {"charge": "+1", "unpaired_electrons": 3, "carriers": "on or beside the defect", "lowest_of_the_charges_tried_at_fermi_levels": "above 2.26 eV", "formation_energy_in_r2scan_ev": 0.89, "correction_included_in_hse06_ev": 0.21, "bonds_of_the_added_Re": "O at 1.95, O at 1.99, O at 2.03, O at 2.03, O at 2.04, O at 2.23 Å", "atoms_with_most_spin": [{"atom": "Re105", "spin": 2.23}, {"atom": "O89", "spin": 0.17, "from_the_added_atom_angstrom": 1.9, "bonds": "Zn at 1.94, Re at 1.95, In at 2.11 Å"}, {"atom": "O77", "spin": 0.11, "from_the_added_atom_angstrom": 2.0, "bonds": "Re at 2.03, Zn at 2.03, Zn at 2.08, In at 2.17 Å"}], "other_minima": [{"uncorrected_energy_over_this_in_hse06_ev": 0.34, "unpaired_electrons": 1}], "unpaired_electrons_tried_in_either_method": [1, 3], "starts": {"HSE06": 2, "r²SCAN": 18}, "largest_force_ev_per_angstrom": 0.029, "relaxed_positions_of_atoms_that_moved_over_0.15_angstrom": {"Ga2": [4.19, 1.35, 4.38], "Ga3": [5.57, 6.0, 0.86], "Ga6": [7.39, 3.6, 1.87], "Ga7": [4.31, 9.3, 3.5], "Ga8": [9.18, 0.38, 6.47], "Ga9": [1.27, 2.71, 3.57], "Ga12": [6.88, 7.29, 3.59], "In16": [7.51, 2.28, 4.56], "In18": [1.58, 6.86, 3.34], "In19": [4.18, 6.77, 5.99], "In22": [1.01, 10.38, 9.01], "In24": [3.56, 1.32, 1.38], "In25": [7.26, 5.25, 6.09], "In26": [1.58, 4.79, 6.37], "In28": [6.08, 9.59, 6.09], "In29": [10.34, 2.46, 8.81], "O32": [5.96, 6.03, 4.59], "O33": [0.76, 1.04, 2.82], "O34": [3.12, 0.09, 7.87], "O35": [9.46, 7.59, 11.11], "O37": [8.67, 4.28, 4.81], "O39": [4.61, -0.35, 5.23], "O40": [5.39, 5.69, 7.34], "O41": [3.1, 5.6, 2.7], "O42": [8.76, 4.79, 1.84], "O44": [8.96, 9.92, 7.88], "O46": [5.85, 4.6, 2.04], "O47": [3.12, 8.21, 4.57], "O49": [-0.31, 3.45, 3.06], "O50": [3.05, 2.66, 3.1], "O51": [8.69, 1.8, 7.76], "O57": [9.61, 1.55, 5.06], "O58": [4.35, 8.63, 7.06], "O61": [4.04, 3.18, 0.3], "O62": [7.22, 2.81, 0.18], "O64": [6.06, 8.86, 4.07], "O65": [7.33, 0.6, 5.86], "O66": [0.44, 1.31, 8.15], "O68": [9.45, 10.0, 2.47], "O69": [3.93, 6.41, 0.2], "O72": [3.26, 10.86, 2.96], "O74": [8.15, 2.02, 2.56], "O75": [1.04, 3.01, 5.37], "O77": [1.21, 9.03, 7.32], "O79": [2.25, 6.62, 6.97], "O80": [3.86, 2.13, 5.98], "O83": [4.53, 8.9, 1.68], "O84": [7.16, 7.93, 6.84], "O85": [5.58, 2.38, 3.66], "O88": [1.31, 3.99, 0.22], "O89": [1.88, 0.12, 5.43], "Zn93": [10.24, 3.33, 5.54], "Zn95": [2.8, 4.9, 0.93], "Zn102": [9.99, 1.18, 3.17], "Re105": [2.81, 9.66, 6.23]}}, {"charge": "0", "unpaired_electrons": 2, "carriers": "some spread over the cell", "formation_energy_in_r2scan_ev": 3.62, "bonds_of_the_added_Re": "O at 1.95, O at 1.99, O at 2.03, O at 2.03, O at 2.04, O at 2.22 Å", "atoms_with_most_spin": [{"atom": "Re105", "spin": 2.21}, {"atom": "O89", "spin": 0.17, "from_the_added_atom_angstrom": 1.9, "bonds": "Zn at 1.94, Re at 1.95, In at 2.11 Å"}], "other_minima": [{"uncorrected_energy_over_this_in_hse06_ev": 0.05, "unpaired_electrons": 4}, {"uncorrected_energy_over_this_in_hse06_ev": 0.79, "unpaired_electrons": 0, "carriers": "on or beside the defect"}], "unpaired_electrons_tried_in_either_method": [0, 2, 4], "starts": {"HSE06": 3, "r²SCAN": 17}, "largest_force_ev_per_angstrom": 0.04, "relaxed_positions_of_atoms_that_moved_over_0.15_angstrom": {"Ga2": [4.18, 1.34, 4.38], "Ga3": [5.58, 6.0, 0.86], "Ga6": [7.39, 3.6, 1.87], "Ga7": [4.32, 9.3, 3.5], "Ga8": [9.21, 0.38, 6.48], "Ga9": [1.28, 2.72, 3.56], "Ga12": [6.89, 7.29, 3.59], "In16": [7.52, 2.28, 4.56], "In18": [1.58, 6.86, 3.34], "In19": [4.19, 6.77, 5.98], "In22": [0.99, 10.38, 9.0], "In24": [3.56, 1.32, 1.38], "In26": [1.58, 4.79, 6.37], "In28": [6.09, 9.59, 6.09], "In29": [10.35, 2.47, 8.81], "O32": [5.96, 6.04, 4.58], "O33": [0.76, 1.05, 2.82], "O34": [3.12, 0.09, 7.86], "O35": [9.45, 7.59, 11.1], "O37": [8.67, 4.28, 4.8], "O39": [4.62, -0.35, 5.23], "O40": [5.39, 5.69, 7.34], "O41": [3.11, 5.6, 2.69], "O42": [8.76, 4.79, 1.84], "O44": [8.96, 9.91, 7.88], "O46": [5.85, 4.6, 2.04], "O47": [3.12, 8.21, 4.57], "O49": [-0.31, 3.46, 3.06], "O50": [3.05, 2.66, 3.09], "O51": [8.7, 1.8, 7.76], "O57": [9.62, 1.55, 5.06], "O58": [4.36, 8.63, 7.05], "O61": [4.04, 3.18, 0.29], "O62": [7.22, 2.81, 0.18], "O64": [6.08, 8.87, 4.05], "O65": [7.35, 0.59, 5.86], "O66": [0.41, 1.28, 8.11], "O68": [9.44, 10.0, 2.47], "O69": [3.93, 6.41, 0.19], "O72": [3.26, 10.85, 2.96], "O74": [8.16, 2.02, 2.56], "O75": [1.04, 3.01, 5.37], "O77": [1.22, 9.02, 7.31], "O79": [2.26, 6.61, 6.97], "O80": [3.86, 2.12, 5.97], "O83": [4.54, 8.9, 1.68], "O84": [7.17, 7.93, 6.83], "O85": [5.58, 2.37, 3.66], "O88": [1.31, 4.0, 0.22], "O89": [1.88, 0.12, 5.42], "Zn93": [10.25, 3.33, 5.54], "Zn95": [2.81, 4.9, 0.93], "Zn102": [9.99, 1.18, 3.17], "Re105": [2.81, 9.66, 6.22]}}, {"charge": "−1", "unpaired_electrons": 3, "carriers": "some spread over the cell", "bonds_of_the_added_Re": "O at 1.95, O at 1.99, O at 2.03, O at 2.03, O at 2.04, O at 2.22 Å", "atoms_with_most_spin": [{"atom": "Re105", "spin": 2.22}, {"atom": "O89", "spin": 0.17, "from_the_added_atom_angstrom": 1.9, "bonds": "Zn at 1.94, Re at 1.95, In at 2.11 Å"}, {"atom": "O77", "spin": 0.11, "from_the_added_atom_angstrom": 2.0, "bonds": "Zn at 2.02, Re at 2.03, Zn at 2.08, In at 2.18 Å"}, {"atom": "O58", "spin": 0.1, "from_the_added_atom_angstrom": 2.0, "bonds": "Re at 2.03, In at 2.17, In at 2.21, In at 2.33 Å"}], "other_minima": [{"uncorrected_energy_over_this_in_hse06_ev": 0.44, "unpaired_electrons": 1}, {"uncorrected_energy_over_this_in_hse06_ev": 0.75, "unpaired_electrons": 5}, {"uncorrected_energy_over_this_in_hse06_ev": 0.91, "unpaired_electrons": 5}], "unpaired_electrons_tried_in_either_method": [1, 3, 5], "starts": {"HSE06": 6, "r²SCAN": 20}, "largest_force_ev_per_angstrom": 0.011, "relaxed_positions_of_atoms_that_moved_over_0.15_angstrom": {"Ga2": [4.18, 1.34, 4.38], "Ga3": [5.57, 6.0, 0.86], "Ga6": [7.39, 3.59, 1.89], "Ga7": [4.32, 9.3, 3.5], "Ga8": [9.24, 0.38, 6.5], "Ga9": [1.27, 2.72, 3.56], "Ga12": [6.89, 7.29, 3.59], "In16": [7.52, 2.27, 4.57], "In18": [1.59, 6.86, 3.34], "In19": [4.19, 6.77, 5.98], "In22": [0.98, 10.37, 8.99], "In24": [3.55, 1.32, 1.37], "In26": [1.58, 4.79, 6.38], "In28": [6.1, 9.59, 6.09], "In29": [10.36, 2.46, 8.81], "O32": [5.95, 6.04, 4.59], "O33": [0.75, 1.04, 2.82], "O34": [3.12, 0.09, 7.86], "O35": [9.45, 7.59, 11.1], "O37": [8.67, 4.28, 4.81], "O39": [4.63, -0.34, 5.23], "O40": [5.39, 5.69, 7.34], "O41": [3.12, 5.61, 2.7], "O42": [8.76, 4.79, 1.85], "O44": [8.97, 9.9, 7.9], "O46": [5.85, 4.6, 2.04], "O47": [3.13, 8.21, 4.57], "O49": [-0.31, 3.47, 3.07], "O50": [3.05, 2.66, 3.1], "O51": [8.7, 1.8, 7.78], "O57": [9.63, 1.54, 5.07], "O58": [4.36, 8.64, 7.06], "O61": [4.04, 3.19, 0.29], "O62": [7.22, 2.81, 0.19], "O64": [6.09, 8.88, 4.05], "O65": [7.37, 0.59, 5.87], "O66": [0.37, 1.25, 8.07], "O68": [9.43, 9.99, 2.49], "O69": [3.93, 6.42, 0.18], "O72": [3.25, 10.85, 2.96], "O73": [1.67, 8.14, 1.57], "O74": [8.17, 2.01, 2.57], "O75": [1.05, 3.01, 5.37], "O77": [1.23, 9.02, 7.3], "O79": [2.27, 6.61, 6.98], "O80": [3.86, 2.12, 5.97], "O83": [4.54, 8.9, 1.68], "O84": [7.17, 7.92, 6.83], "O85": [5.58, 2.37, 3.66], "O88": [1.31, 4.01, 0.23], "O89": [1.89, 0.12, 5.41], "Zn93": [10.26, 3.33, 5.53], "Zn95": [2.82, 4.9, 0.94], "Zn102": [9.99, 1.17, 3.17], "Re105": [2.82, 9.66, 6.22]}}]}